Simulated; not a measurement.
{"formula": "SnO", "space_group": "P4/nmm", "property": "phonon spectrum", "method": {"name": "harmonic phonons by finite displacements in r²SCAN+rVV10", "program": "The DFT code for the forces and phonopy 4.13 for the interpolation, with our own scripts for the force constants and sums", "known_error": "In our tests on crystals that r²SCAN makes metals without moments, the entropy at 298 K was typically 2% from the measured one and at worst 13% too low (13 crystals), the highest optical frequency at Γ, without any longitudinal shift, typically 4% and at worst 14% (14), and the zone's boundary wasn't tested."}, "notes": ["The force constants are from frozen waves at 7 distinct wavevectors, on a superlattice that is at least 10 Å across.", "The band gap in r²SCAN+rVV10 is too small for Born charges, so the LO–TO splitting is left out near Γ, and the top of each band of modes may be too low. So may the highest frequency, and any gap between the bands may be too wide or not be real.", "The sums over the modes are given whether or not the crystal survives to each temperature, and leave out anharmonicity and thermal expansion.", "The k-points can move a metal's low modes far: in our tests a denser mesh raised one by half in one metal, and made a large imaginary one real in another.", "Its gap is so narrow that its electrons were smeared as a metal's are.", "An instability that the Fermi surface causes between the calculated wavevectors could be missed, as could a weak one to a uniform strain.", "The Debye temperature is that of a Debye spectrum with the same mean frequency, and can lie far from the usual one, which rests on the sound waves.", "The dispersion's lines are in the reciprocal axes of the conventional cell, and run from Γ up to the wave that doubles the primitive cell. A point with * is interpolated, which is least sure for the lowest branches, and can make a real mode imaginary. Without the LO–TO splitting, its longitudinal modes may be too low at ζ = 0, and any interpolated point is less sure.", "The values leave out spin–orbit coupling."], "caution": "Some of these results are doubtful; see the notes after them.", "values": {"has_imaginary_modes": false, "highest_frequency_cm-1": 535, "optical_frequencies_at_gamma_cm-1": [117, 117, 215, 271, 271, 359, 382, 480, 480], "frequencies_at_zone_boundary_cm-1": {"Z": [50, 50, 56, 113, 113, 207, 278, 278, 352, 463, 463, 532], "M": [76, 76, 149, 149, 200, 200, 207, 207, 211, 211, 535, 535], "R": [83, 83, 97, 97, 193, 193, 328, 328, 405, 405, 441, 441], "X": [89, 89, 98, 98, 183, 183, 362, 362, 405, 405, 440, 440], "A": [105, 105, 152, 152, 201, 201, 202, 202, 291, 291, 522, 522]}, "dispersion_cm-1": {"(ζ, 0, 0)": {"ζ = 0": [0, 0, 0, 117, 117, 215, 271, 271, 359, 382, 480, 480], "ζ = 1/8*": [7, 45, 47, 114, 127, 212, 288, 296, 360, 377, 475, 480], "ζ = 1/4*": [30, 80, 80, 108, 150, 203, 327, 348, 364, 369, 460, 477], "ζ = 3/8*": [62, 94, 98, 101, 171, 192, 362, 363, 369, 402, 437, 464], "ζ = 1/2": [89, 89, 98, 98, 183, 183, 362, 362, 405, 405, 440, 440]}, "(ζ, ζ, 0)": {"ζ = 0": [0, 0, 0, 117, 117, 215, 271, 271, 359, 382, 480, 480], "ζ = 1/8*": [12, 32, 83, 117, 133, 209, 259, 352, 358, 371, 458, 490], "ζ = 1/4*": [40, 59, 120, 132, 166, 201, 232, 331, 334, 388, 469, 511], "ζ = 3/8*": [65, 75, 131, 146, 195, 204, 206, 262, 265, 275, 525, 528], "ζ = 1/2": [76, 76, 149, 149, 200, 200, 207, 207, 211, 211, 535, 535]}, "(0, 0, ζ)": {"ζ = 0": [0, 0, 0, 117, 117, 215, 271, 271, 359, 382, 480, 480], "ζ = 1/8*": [17, 17, 21, 116, 116, 211, 270, 270, 358, 409, 478, 478], "ζ = 1/4*": [34, 34, 40, 115, 115, 207, 271, 271, 356, 465, 474, 474], "ζ = 3/8*": [46, 46, 52, 114, 114, 207, 275, 275, 353, 467, 467, 514], "ζ = 1/2": [50, 50, 56, 113, 113, 207, 278, 278, 352, 463, 463, 532]}}, "density_of_states": {"bin_width_cm-1": 40, "percent_of_modes": [1, 12, 14, 9, 11, 6, 5, 7, 10, 5, 5, 6, 7, 2]}, "mean_frequency_cm-1": 251, "mean_frequency_by_element_cm-1": {"Sn": 134, "O": 367}, "debye_temperature_of_the_mean_frequency_K": 481, "widest_gap_cm-1": 0, "zero_point_energy_meV_per_atom": 46.6, "vibrational_free_energy_meV_per_atom": {"50 K": 46, "100 K": 43, "200 K": 28, "298 K": 4, "600 K": -110, "1000 K": -319}, "vibrational_entropy_J_per_K_mol_atoms": {"50 K": 3.2, "100 K": 9.0, "200 K": 19.5, "298 K": 27.6, "600 K": 43.7, "1000 K": 56.1}, "isochoric_heat_capacity_J_per_K_mol_atoms": {"50 K": 5.6, "100 K": 11.6, "200 K": 18.6, "298 K": 21.5, "600 K": 24.0, "1000 K": 24.6}, "isochoric_specific_heat_at_298_K_J_per_g_K": 0.319, "mean_on_site_force_constant_N_per_m": {"Sn": 160, "O": 138}, "rms_displacement_along_one_axis_at_298_K_Å": {"Sn": 0.102, "O": 0.111}, "rms_displacement_along_one_axis_at_0_K_Å": {"Sn": 0.038, "O": 0.06}, "rms_displacement_by_axis_at_298_K_Å": {"Sn": {"c": 0.125, "perpendicular to c": 0.088}, "O": {"c": 0.146, "perpendicular to c": 0.088}}}, "measured": ["The measured standard entropy is 28.6 J/(K·mol of atoms), at 298.15 K (quoted by the CRC Handbook of Chemistry and Physics, 2000).", "A measured entropy includes any share of the spins and of the conduction electrons, and what expansion adds, which a value at a fixed volume leaves out.", "Measured: Debye temperature 229 K (for Sn, Mössbauer Debye temperature of Sn site, Mössbauer spectroscopy).", "Measured: Debye temperature 335 K (polycrystal, from elastic constants, ultrasonic pulse-echo speeds of sound).", "Measured: Debye temperature 203 K (for Sn, Mössbauer Debye temperature of Sn site, Mössbauer spectroscopy).", "Measured: heat capacity 44.31 J/(mol K) (298 K).", "Measured: heat capacity 10.59 cal/(mol K) (298 K).", "Measured: standard entropy 28.2 J/(K·mol of atoms) (single crystal, 298 K).", "Measured: standard entropy 13.56 cal/(mol K) (298 K).", "Measured: standard entropy 13.5 cal/(mol K) (single crystal, 298 K)."], "structure": {"origin_choice": 2, "cell": {"a": 3.794, "c": 4.768}, "sites": [["Sn", "2c", 0.25, 0.25, 0.2403], ["O", "2a", 0.75, 0.25, 0]], "relaxed_in": "r²SCAN+rVV10", "starting_structure": "a measured one from the Crystallography Open Database"}, "ground_state": {"method": "r²SCAN+rVV10", "program": "dft", "energy_above_hull_meV_per_atom": 39, "magnetic_order": "none"}, "notes_on_the_results": {"notes": ["The zone's boundary is listed only where a wave doubles the cell. The softest mode there has 91% of its kinetic energy on Sn, and moves the atoms mostly perpendicular to c. Sn moves furthest.", "The spectrum has no gap wider than 6 cm⁻¹.", "The displacements are rough, since they rest on long waves that slide layers, chains or molecules past one another.", "It's calculated as a metal, without LO–TO splitting, so if the real crystal has a gap, the top of each band of modes may be too low.", "The remaining notes are on the crystal's structure and ground state.", "Only estimates put some other structures of this formula higher, so one may still be lower. They rest partly on a stored DFT result in the DFT code's r²SCAN+rVV10, and partly on structures that a learned potential relaxed, and DFT didn't.", "The ground state's bands, in r²SCAN+rVV10, touch or overlap only slightly, and that functional can close a real gap."]}, "run_times": {"this_property": ["r²SCAN+rVV10 single point (4 atoms, 2,048 k-points): 11 s on 4 vCPUs (AMD EPYC).", "r²SCAN+rVV10 single point, 16 runs: from 30 s (4 atoms, 2,048 k-points) to 2.3 min (16 atoms, 512 k-points) on 16 vCPUs, summing to 18 min.", "phonopy, phonon spectrum and thermal properties from given force constants (4 atoms): 1 s on 4 vCPUs (AMD EPYC).", "phonopy, phonon density of states from given force constants (4 atoms): 1 s on 4 vCPUs (AMD EPYC).", "phonopy, phonon dispersion from given force constants (4 atoms): 1 s on 4 vCPUs (AMD EPYC).", "Together these used 4.8 vCPU-hours."]}}